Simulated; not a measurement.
{"material": "amorphous SiO₂/largely crystalline HfO₂ with an oxide layer of 75% Li and 25% Ca", "family": "dipole layers between amorphous silica and largely crystalline hafnia", "design": {"dopant": "Li", "codopant": "Ca", "share": 25}, "added_cations_1e14_per_cm2": {"Ca": 1.81, "Li": 5.44}, "method": "Learned potentials made this structure. NEP89 quenched the two films, and PET-MAD relaxed them, and then, with every mass set to 25 u, melted the middle of the stack at 5000 K, held it at 3200 K for 4.5 ps, cooled it to 1400 K in 9 ps and then to 100 K, and relaxed it. r²SCAN at 500 eV (PAW, Γ point, dipole correction) then relaxed it for up to 12 steps, towards 0.12 eV/Å. Atoms tagged 0 stayed where the potentials put them, and those tagged 2 moved as one body. The undoped stacks' and crystalline oxides' values were calculated beforehand in the DFT code, with the same PAW files. A threshold shift is the vacuum step of a blank, which is the same stack with a layer of HfO₂, less this stack's.", "check_against_measurements": "This method missed its check: for six elements, differences between mean shifts were 0.32 V off, where 0.25 was allowed and predicting no change gives 0.44. That supports a large change's direction, and not its size. The other quantities are unchecked. No measured shift was compared for Ca. No measured shift was compared for Li.", "limits": "There is no silicon channel, gate metal or fixed charge, and the layer was put at the interface by hand. The potentials have no explicit long-range electrostatics. PET-MAD's energies favour large dipoles more than r²SCAN's do, so it probably exaggerates differences between layers. The slab's free faces can set its gap. The melt's height is fixed by an assumed volume for each oxide, which the added thickness mostly repeats.", "note": "This is one small glass. Its step scatters from glass to glass by 0.6 to 1.2 V, depending on the layer, so only the mean of many is a prediction. A state's shares are as the DFT code divides it among the atoms, and another division would give other shares.", "zero_of_the_shifts": "The blank only adds HfO₂ to HfO₂, which should shift nothing, yet its vacuum step lies 0.26 ± 0.05 V from that of the stack with no layer, for an unknown cause. So the zero of these shifts is unsure by about that much, and those from the blank were mostly more negative than the measured ones.", "threshold_shift_of_all_cells_V": {"mean": -0.872, "standard_error": 0.086, "cells": 127, "mean_from_the_stack_with_no_layer": -0.613}, "r2SCAN": {"vacuum_step_hafnia_less_silica_eV": -0.9, "slab_gap_eV": 4.235, "highest_filled_state_shares": {"O": 0.93, "Si": 0.05, "Hf": 0.0, "Ca": 0.0, "Li": 0.02}, "lowest_empty_state_shares": {"O": 0.4, "Si": 0.0, "Hf": 0.6, "Ca": 0.0, "Li": 0.0}, "threshold_shift_V": -0.954, "largest_force_left_eV_per_angstrom": 0.079, "dopants": {"Ca": {"effective_coordination_number": 4.36, "oxygen_bond_angstrom": 2.317, "share_of_its_oxygens_on_Si": 0.5, "share_of_its_oxygens_on_Hf": 0.75}, "Li": {"effective_coordination_number": 2.76, "oxygen_bond_angstrom": 1.909, "share_of_its_oxygens_on_Si": 0.88, "share_of_its_oxygens_on_Hf": 0.38}}, "Si_O_Si_bridges": 42, "oxygens_on_one_Si": 12, "O_O_bonds": 0}, "structure_from_the_learned_potentials": {"cell_angstrom": [10.5, 10.5, 28.0], "elements": "O O O O O O O O O O Si O O Si O Si O Si Si Si O O Si O Si Si O O O O O O O O O Si Si Si Si O O O O Si Si Si Si O O O O O O Si O Si Si Si O Si Si O O O Si O O O O O O O Hf O O Hf O O O Hf Hf O Hf O Hf Hf Hf Hf O Hf O O Hf O O O Hf Hf Hf O O O O O O O O O O O O Hf Hf O Hf Hf O O O Hf O O Hf O O O O O Hf O O O O O O Hf O O Hf O O O O Hf Ca Ca Li O Li O Li Li O Li O O Li", "tags": "0000001010011001100101110011100000010111111100110101001010111010101111111112112222111122112121221122222111122212112212111111212121221221221122221111111111111", "positions_angstrom": [[5.554, 1.892, 6.411], [6.562, 4.452, 5.903], [10.26, 9.547, 7.848], [0.335, 1.472, 8.967], [4.855, 10.169, 7.775], [3.696, 0.195, 5.435], [7.153, 6.867, 12.511], [0.95, 10.071, 5.521], [5.172, 5.186, 12.898], [6.982, 8.707, 7.876], [5.445, 3.518, 6.705], [3.142, 3.977, 16.964], [4.313, 1.054, 11.719], [2.313, 3.588, 6.339], [0.058, 5.784, 8.114], [3.46, 7.062, 9.642], [2.559, 5.904, 13.161], [0.138, 5.9, 6.499], [1.889, 1.726, 8.571], [3.235, 1.579, 15.115], [4.656, 7.613, 8.68], [2.447, 6.091, 8.873], [1.467, 7.055, 13.708], [7.964, 3.437, 9.54], [2.177, 0.62, 5.895], [10.296, 10.442, 9.177], [7.383, 4.13, 12.493], [1.698, 1.729, 12.094], [8.898, 2.189, 11.676], [8.821, 9.131, 5.818], [3.919, 3.954, 6.247], [5.776, 3.847, 8.295], [0.394, 7.495, 6.15], [2.238, 0.575, 7.503], [6.264, 9.827, 5.635], [5.709, 0.329, 11.266], [7.304, 8.705, 6.263], [3.081, 2.082, 11.371], [0.944, 5.629, 9.458], [9.935, 3.794, 13.431], [8.767, 0.571, 9.606], [6.438, 5.469, 10.418], [0.445, 6.937, 10.371], [3.669, 5.217, 12.182], [7.601, 5.665, 6.345], [6.919, 4.729, 9.099], [8.064, 1.942, 10.239], [6.435, 10.186, 12.527], [7.612, 5.646, 7.967], [3.941, 6.22, 10.945], [9.173, 5.46, 5.898], [2.666, 8.371, 10.229], [2.057, 3.175, 7.886], [10.387, 9.056, 6.306], [0.405, 9.635, 10.435], [5.102, 0.3, 6.291], [6.594, 5.479, 12.038], [5.566, 8.991, 8.641], [0.874, 4.321, 10.304], [1.175, 8.258, 10.876], [8.513, 3.078, 13.013], [7.103, 7.134, 5.808], [1.871, 2.459, 14.994], [1.957, 2.213, 5.472], [9.886, 4.954, 14.662], [1.336, 4.87, 5.989], [5.694, 9.537, 10.181], [4.64, 2.418, 15.042], [3.446, 3.649, 11.792], [0.098, 6.221, 13.983], [2.914, 1.773, 9.789], [6.536, 1.53, 10.549], [4.891, 2.962, 17.17], [3.061, 9.302, 16.927], [10.156, 6.874, 16.879], [1.373, 7.18, 21.033], [8.403, 6.876, 18.908], [8.473, 4.4, 18.066], [8.372, 5.814, 22.509], [10.123, 4.515, 22.138], [4.875, 1.931, 21.036], [4.875, 5.812, 22.505], [10.091, 5.607, 18.442], [8.392, 1.631, 19.0], [1.322, 2.911, 16.989], [8.584, 8.216, 17.014], [6.621, 9.764, 22.135], [6.625, 4.518, 22.136], [6.65, 7.041, 17.022], [6.709, 0.541, 18.502], [6.621, 8.291, 20.743], [10.494, 4.239, 15.998], [1.372, 1.929, 21.037], [4.941, 4.398, 18.666], [1.371, 8.62, 22.558], [8.371, 0.562, 22.512], [4.742, 8.056, 17.165], [10.088, 0.406, 18.354], [10.121, 9.766, 22.136], [3.124, 3.041, 20.752], [10.123, 3.041, 20.75], [8.37, 8.621, 22.555], [4.876, 3.371, 22.562], [5.114, 9.721, 18.284], [1.365, 9.65, 18.71], [7.871, 8.769, 15.32], [4.864, 1.706, 18.853], [4.869, 0.562, 22.508], [10.123, 8.291, 20.746], [3.123, 8.292, 20.746], [3.164, 1.432, 16.81], [8.372, 7.179, 21.031], [3.108, 5.423, 18.452], [1.802, 7.899, 15.012], [4.872, 7.18, 21.031], [3.124, 4.515, 22.138], [1.402, 1.664, 18.736], [1.373, 5.81, 22.506], [3.143, 6.768, 17.01], [6.65, 5.557, 18.387], [8.336, 5.052, 15.091], [3.242, 0.232, 14.302], [1.379, 8.155, 17.167], [6.398, 4.211, 16.616], [8.374, 3.372, 22.562], [10.266, 9.452, 16.861], [10.12, 5.762, 20.55], [8.198, 9.704, 18.301], [8.373, 1.929, 21.038], [1.355, 6.912, 18.883], [1.372, 3.369, 22.565], [3.115, 0.513, 20.551], [7.889, 2.391, 14.344], [3.123, 5.764, 20.552], [10.118, 0.513, 20.553], [3.094, 0.184, 18.437], [4.872, 8.62, 22.559], [6.62, 0.514, 20.552], [8.222, 3.196, 16.382], [4.892, 6.877, 18.93], [1.37, 0.561, 22.51], [6.624, 5.764, 20.548], [6.625, 3.042, 20.749], [3.121, 9.767, 22.136], [6.363, 10.391, 14.728], [6.722, 6.918, 14.731], [1.903, 0.065, 13.035], [5.119, 8.465, 15.272], [1.175, 2.939, 13.4], [6.742, 1.647, 16.795], [6.988, 8.545, 11.815], [0.325, 2.742, 10.925], [9.932, 1.904, 16.929], [5.803, 3.415, 13.978], [1.294, 8.217, 12.51], [1.199, 4.376, 18.454], [3.336, 9.055, 14.978]]}, "structure_after_r2SCAN": {"cell_angstrom": [10.5, 10.5, 28.0], "elements": "O O O O O O O O O O Si O O Si O Si O Si Si Si O O Si O Si Si O O O O O O O O O Si Si Si Si O O O O Si Si Si Si O O O O O O Si O Si Si Si O Si Si O O O Si O O O O O O O Hf O O Hf O O O Hf Hf O Hf O Hf Hf Hf Hf O Hf O O Hf O O O Hf Hf Hf O O O O O O O O O O O O Hf Hf O Hf Hf O O O Hf O O Hf O O O O O Hf O O O O O O Hf O O Hf O O O O Hf Ca Ca Li O Li O Li Li O Li O O Li", "tags": "0000001010011001100101110011100000010111111100110101001010111010101111111112112222111122112121221122222111122212112212111111212121221221221122221111111111111", "positions_angstrom": [[5.554, 1.892, 6.411], [6.562, 4.452, 5.903], [10.26, 9.547, 7.848], [0.335, 1.472, 8.967], [4.855, 10.169, 7.775], [3.696, 0.195, 5.435], [7.278, 6.907, 12.421], [0.95, 10.071, 5.521], [5.292, 5.184, 12.845], [6.982, 8.707, 7.876], [5.445, 3.518, 6.705], [3.494, 4.008, 16.878], [4.377, 1.048, 11.666], [2.313, 3.588, 6.339], [0.058, 5.784, 8.114], [3.463, 7.058, 9.624], [2.706, 5.91, 13.145], [0.138, 5.9, 6.499], [1.889, 1.726, 8.571], [3.548, 1.609, 15.018], [4.656, 7.613, 8.68], [2.452, 6.082, 8.863], [1.66, 7.102, 13.66], [7.988, 3.454, 9.505], [2.177, 0.62, 5.895], [10.296, 10.442, 9.177], [7.546, 4.192, 12.488], [1.782, 1.731, 12.084], [9.002, 2.232, 11.606], [8.821, 9.131, 5.818], [3.919, 3.954, 6.247], [5.776, 3.847, 8.295], [0.394, 7.495, 6.15], [2.238, 0.575, 7.503], [6.264, 9.827, 5.635], [5.784, 0.348, 11.248], [7.304, 8.705, 6.263], [3.152, 2.082, 11.34], [0.954, 5.629, 9.454], [10.147, 3.857, 13.308], [8.771, 0.57, 9.582], [6.463, 5.47, 10.412], [0.47, 6.939, 10.375], [3.787, 5.214, 12.146], [7.601, 5.665, 6.345], [6.919, 4.729, 9.099], [8.113, 1.968, 10.208], [6.557, 10.213, 12.483], [7.612, 5.646, 7.967], [3.986, 6.234, 10.915], [9.173, 5.46, 5.898], [2.674, 8.383, 10.166], [2.057, 3.175, 7.886], [10.387, 9.056, 6.306], [0.403, 9.631, 10.431], [5.102, 0.3, 6.291], [6.706, 5.504, 12.01], [5.566, 8.991, 8.641], [0.894, 4.317, 10.292], [1.206, 8.27, 10.853], [8.709, 3.14, 12.946], [7.103, 7.134, 5.808], [2.232, 2.558, 14.893], [1.957, 2.213, 5.472], [10.127, 4.986, 14.574], [1.336, 4.87, 5.989], [5.739, 9.551, 10.168], [4.987, 2.387, 14.954], [3.529, 3.654, 11.747], [0.274, 6.303, 13.934], [2.935, 1.766, 9.767], [6.591, 1.57, 10.546], [5.218, 2.984, 17.092], [3.413, 9.331, 16.835], [10.508, 6.899, 16.783], [1.737, 7.205, 20.93], [8.757, 6.917, 18.805], [8.827, 4.442, 17.969], [8.736, 5.84, 22.406], [10.487, 4.54, 22.035], [5.239, 1.956, 20.934], [5.239, 5.837, 22.403], [10.437, 5.65, 18.354], [8.741, 1.682, 18.884], [1.66, 2.952, 16.882], [8.942, 8.256, 16.93], [6.985, 9.789, 22.032], [6.989, 4.544, 22.033], [7.009, 7.073, 16.922], [7.064, 0.565, 18.412], [6.985, 8.316, 20.641], [10.794, 4.241, 15.855], [1.736, 1.954, 20.935], [5.283, 4.426, 18.583], [1.735, 8.645, 22.456], [8.734, 0.587, 22.41], [5.095, 8.1, 17.062], [10.446, 0.438, 18.258], [10.484, 9.791, 22.034], [3.488, 3.066, 20.649], [10.487, 3.066, 20.647], [8.734, 8.646, 22.453], [5.24, 3.396, 22.46], [5.475, 9.755, 18.179], [1.722, 9.682, 18.622], [8.245, 8.848, 15.244], [5.215, 1.732, 18.755], [5.233, 0.587, 22.405], [10.487, 8.316, 20.643], [3.486, 8.318, 20.643], [3.482, 1.463, 16.708], [8.736, 7.204, 20.928], [3.457, 5.462, 18.344], [2.09, 7.941, 14.936], [5.236, 7.205, 20.929], [3.488, 4.54, 22.036], [1.756, 1.701, 18.633], [1.737, 5.836, 22.404], [3.506, 6.798, 16.897], [6.991, 5.581, 18.286], [8.593, 5.075, 15.033], [3.452, 0.258, 14.224], [1.73, 8.191, 17.079], [6.735, 4.21, 16.56], [8.737, 3.397, 22.46], [10.617, 9.484, 16.785], [10.484, 5.788, 20.448], [8.55, 9.737, 18.214], [8.737, 1.954, 20.935], [1.717, 6.941, 18.784], [1.736, 3.394, 22.463], [3.479, 0.538, 20.449], [8.158, 2.414, 14.282], [3.487, 5.789, 20.449], [10.482, 0.538, 20.45], [3.443, 0.214, 18.338], [5.236, 8.645, 22.456], [6.984, 0.539, 20.449], [8.552, 3.194, 16.332], [5.25, 6.909, 18.819], [1.734, 0.586, 22.408], [6.988, 5.789, 20.446], [6.989, 3.067, 20.646], [3.485, 9.792, 22.034], [6.751, 10.506, 14.674], [7.089, 7.031, 14.644], [2.047, 0.089, 13.043], [5.478, 8.547, 15.183], [1.399, 3.008, 13.363], [7.086, 1.645, 16.693], [7.036, 8.577, 11.704], [0.401, 2.74, 10.949], [10.288, 1.914, 16.826], [6.1, 3.488, 13.974], [1.42, 8.246, 12.472], [1.533, 4.42, 18.318], [3.674, 9.078, 14.862]]}, "run_times": ["melt and quench of 2 cells with the learned potential PET-MAD, 64 runs (157 atoms): 1,968 to 5,883 s each on 4 vCPUs (AMD EPYC, Intel Xeon).", "r²SCAN relaxation, 127 runs (157 atoms): 94 to 970 s each on 16 vCPUs (AMD EPYC, Intel Xeon).", "HSE06 single point, 4 runs (157 atoms): 369 to 795 s each on 16 vCPUs (AMD EPYC, Intel Xeon)."]}